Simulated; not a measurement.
{"material": "amorphous SiO₂/largely crystalline HfO₂ with an oxide layer of 75% Be and 25% Ta", "family": "dipole layers between amorphous silica and largely crystalline hafnia", "design": {"dopant": "Be", "codopant": "Ta", "share": 25}, "added_cations_1e14_per_cm2": {"Be": 5.44, "Ta": 1.81}, "method": "Learned potentials made this structure. NEP89 quenched the two films, and PET-MAD relaxed them, and then, with every mass set to 25 u, melted the middle of the stack at 5000 K, held it at 3200 K for 4.5 ps, cooled it to 1400 K in 9 ps and then to 100 K, and relaxed it. r²SCAN at 500 eV (PAW, Γ point, dipole correction) then relaxed it for up to 12 steps, towards 0.12 eV/Å. Atoms tagged 0 stayed where the potentials put them, and those tagged 2 moved as one body. The undoped stacks' and crystalline oxides' values were calculated beforehand in the DFT code, with the same PAW files. A threshold shift is the vacuum step of a blank, which is the same stack with a layer of HfO₂, less this stack's.", "check_against_measurements": "This method missed its check: for six elements, differences between mean shifts were 0.32 V off, where 0.25 was allowed and predicting no change gives 0.44. That supports a large change's direction, and not its size. The other quantities are unchecked. No measured shift was compared for Be.", "limits": "There is no silicon channel, gate metal or fixed charge, and the layer was put at the interface by hand. The potentials have no explicit long-range electrostatics. PET-MAD's energies favour large dipoles more than r²SCAN's do, so it probably exaggerates differences between layers. The slab's free faces can set its gap. The melt's height is fixed by an assumed volume for each oxide, which the added thickness mostly repeats.", "note": "This is one small glass. Its step scatters from glass to glass by 0.6 to 1.2 V, depending on the layer, so only the mean of many is a prediction. A state's shares are as the DFT code divides it among the atoms, and another division would give other shares.", "zero_of_the_shifts": "The blank only adds HfO₂ to HfO₂, which should shift nothing, yet its vacuum step lies 0.26 ± 0.05 V from that of the stack with no layer, for an unknown cause. So the zero of these shifts is unsure by about that much, and those from the blank were mostly more negative than the measured ones.", "threshold_shift_of_all_cells_V": {"mean": 0.172, "standard_error": 0.075, "cells": 128, "mean_from_the_stack_with_no_layer": 0.437}, "r2SCAN": {"vacuum_step_hafnia_less_silica_eV": -1.786, "slab_gap_eV": 4.297, "highest_filled_state_shares": {"O": 0.94, "Si": 0.02, "Hf": 0.01, "Be": 0.02, "Ta": 0.0}, "lowest_empty_state_shares": {"O": 0.34, "Si": 0.0, "Hf": 0.08, "Be": 0.0, "Ta": 0.58}, "threshold_shift_V": 0.266, "largest_force_left_eV_per_angstrom": 0.095, "dopants": {"Be": {"effective_coordination_number": 3.08, "oxygen_bond_angstrom": 1.547, "share_of_its_oxygens_on_Si": 0.81, "share_of_its_oxygens_on_Hf": 0.31}, "Ta": {"effective_coordination_number": 4.67, "oxygen_bond_angstrom": 1.935, "share_of_its_oxygens_on_Si": 0.2, "share_of_its_oxygens_on_Hf": 0.7}}, "Si_O_Si_bridges": 38, "oxygens_on_one_Si": 20, "O_O_bonds": 0}, "structure_from_the_learned_potentials": {"cell_angstrom": [10.5, 10.5, 28.0], "elements": "O Si O Si O O O Si O O Si Si O O Si Si O Si O Si O O O O O O Si O O Si Si O Si O O O O O O O O O Si O Si Si Si Si O O O O O O O O Si Si O O O O Si Si O O Si O O O O Si O O Hf O Hf O O O O O O O Hf Hf O Hf O O O O O O O O O O O Hf O Hf O O O Hf Hf O Hf O Hf O O O O Hf O O O O O Hf Hf Hf O Hf O Hf O O O O O Hf Hf O Hf Hf Hf O Hf O Hf O Be O O O Be Be O O Be O Ta Ta Be O O Be O O O", "tags": "1001101011100111000101100011100111001000000110010111100010001011001111101211211111111112221221112222222121112221222121212221111122212112222111221111111111111111111", "positions_angstrom": [[7.426, 9.904, 10.593], [8.084, 5.656, 6.509], [2.458, 1.23, 7.705], [0.186, 0.895, 11.44], [4.015, 5.774, 9.714], [4.621, 7.228, 5.414], [2.682, 3.314, 9.698], [8.967, 0.831, 7.093], [3.68, 0.902, 14.003], [0.94, 6.962, 15.531], [3.55, 4.444, 10.519], [7.81, 8.662, 6.711], [7.625, 8.585, 8.344], [5.39, 8.375, 10.393], [1.649, 5.801, 14.662], [6.524, 9.145, 9.474], [8.011, 5.58, 8.137], [2.859, 3.557, 5.676], [8.404, 7.239, 6.182], [5.039, 8.302, 12.004], [5.014, 1.647, 7.152], [8.779, 6.227, 13.221], [9.693, 2.1, 11.08], [6.356, 9.006, 6.079], [0.539, 3.223, 7.874], [4.599, 8.04, 7.877], [5.892, 2.546, 11.087], [9.186, 4.544, 10.294], [4.615, 6.82, 12.304], [5.016, 5.669, 5.828], [3.93, 6.607, 8.304], [3.97, 9.4, 12.727], [1.244, 7.358, 9.202], [2.811, 4.893, 11.887], [9.648, 1.973, 6.145], [4.716, 5.544, 7.406], [1.314, 0.925, 10.214], [10.43, 6.488, 8.861], [6.643, 5.344, 5.744], [5.637, 10.237, 8.667], [2.336, 6.854, 8.061], [2.965, 3.714, 7.288], [6.07, 1.26, 8.299], [7.318, 3.103, 11.651], [3.529, 9.874, 14.453], [10.417, 3.417, 6.355], [4.815, 8.59, 6.348], [7.895, 5.939, 14.62], [9.85, 0.458, 8.388], [8.5, 6.985, 10.627], [7.79, 0.487, 13.019], [0.411, 0.645, 13.015], [1.622, 7.054, 10.73], [3.967, 4.629, 5.081], [7.546, 1.38, 7.652], [0.984, 8.976, 8.953], [7.628, 9.605, 12.161], [3.644, 0.997, 6.563], [3.87, 9.921, 6.133], [9.304, 4.615, 6.124], [4.897, 3.851, 11.342], [1.226, 3.705, 5.372], [8.984, 5.97, 9.457], [8.882, 3.428, 11.405], [8.76, 9.914, 6.306], [3.258, 1.998, 5.316], [0.324, 10.296, 9.44], [6.414, 8.722, 12.739], [6.002, 2.325, 9.498], [9.531, 3.856, 12.87], [10.011, 10.042, 10.826], [2.073, 2.758, 8.24], [9.091, 9.706, 15.571], [3.22, 9.129, 21.097], [8.394, 4.035, 17.374], [8.498, 7.826, 19.234], [1.467, 8.015, 21.382], [1.435, 5.101, 18.9], [1.464, 7.674, 19.247], [6.665, 8.185, 17.386], [0.202, 10.195, 17.749], [8.384, 5.307, 18.929], [3.333, 2.629, 17.229], [8.382, 4.413, 15.159], [3.368, 1.317, 18.724], [3.176, 6.349, 18.784], [4.953, 2.551, 19.309], [10.218, 0.102, 22.485], [8.467, 4.2, 22.911], [4.966, 4.199, 22.919], [1.349, 4.335, 15.291], [8.469, 1.394, 22.86], [1.47, 9.454, 22.909], [4.864, 4.049, 15.239], [6.374, 5.924, 14.147], [4.981, 5.273, 18.843], [10.217, 9.129, 21.096], [8.466, 9.451, 22.911], [4.967, 6.642, 22.862], [3.219, 5.349, 22.487], [10.215, 1.352, 20.901], [3.22, 0.098, 22.488], [1.465, 6.643, 22.854], [6.626, 5.243, 17.058], [1.464, 1.395, 22.858], [10.113, 1.312, 18.69], [10.265, 6.393, 18.871], [9.176, 1.921, 14.781], [6.718, 0.1, 22.488], [3.22, 3.88, 21.096], [8.466, 2.764, 21.385], [8.452, 2.618, 19.211], [6.714, 3.88, 21.098], [3.219, 1.352, 20.905], [4.968, 9.45, 22.915], [1.486, 3.863, 17.243], [6.712, 6.603, 20.906], [2.891, 10.107, 17.791], [6.715, 9.131, 21.095], [1.486, 2.192, 19.124], [10.217, 6.602, 20.901], [8.466, 8.015, 21.385], [6.716, 5.348, 22.489], [1.52, 8.814, 16.895], [4.895, 7.788, 19.233], [8.555, 8.959, 17.399], [10.21, 7.766, 17.354], [4.732, 8.986, 17.419], [1.47, 4.201, 22.911], [3.219, 6.603, 20.904], [4.971, 1.393, 22.864], [6.607, 2.758, 17.234], [8.469, 6.64, 22.855], [4.632, 5.233, 13.465], [6.65, 6.518, 18.729], [10.219, 3.878, 21.096], [4.968, 8.012, 21.386], [1.469, 2.764, 21.384], [10.219, 5.349, 22.484], [2.093, 9.454, 15.077], [6.689, 1.498, 18.795], [5.244, 0.174, 18.395], [4.967, 2.762, 21.388], [6.716, 1.354, 20.904], [10.032, 6.638, 16.192], [4.678, 9.343, 15.46], [5.283, 1.263, 11.777], [8.922, 8.797, 12.716], [9.994, 5.327, 13.037], [9.046, 3.342, 14.291], [3.236, 5.064, 17.137], [8.535, 6.928, 15.72], [4.327, 0.587, 12.683], [0.904, 5.893, 13.153], [9.332, 0.256, 14.083], [4.94, 4.064, 17.057], [1.825, 6.079, 11.85], [3.202, 6.091, 14.441], [8.213, 0.185, 18.356], [8.769, 7.354, 12.104], [3.19, 7.653, 17.226], [10.16, 2.731, 17.279], [10.131, 5.254, 17.101]]}, "structure_after_r2SCAN": {"cell_angstrom": [10.5, 10.5, 28.0], "elements": "O Si O Si O O O Si O O Si Si O O Si Si O Si O Si O O O O O O Si O O Si Si O Si O O O O O O O O O Si O Si Si Si Si O O O O O O O O Si Si O O O O Si Si O O Si O O O O Si O O Hf O Hf O O O O O O O Hf Hf O Hf O O O O O O O O O O O Hf O Hf O O O Hf Hf O Hf O Hf O O O O Hf O O O O O Hf Hf Hf O Hf O Hf O O O O O Hf Hf O Hf Hf Hf O Hf O Hf O Be O O O Be Be O O Be O Ta Ta Be O O Be O O O", "tags": "1001101011100111000101100011100111001000000110010111100010001011001111101211211111111112221221112222222121112221222121212221111122212112222111221111111111111111111", "positions_angstrom": [[7.405, 9.959, 10.57], [8.084, 5.656, 6.509], [2.458, 1.23, 7.705], [0.2, 0.983, 11.363], [4.019, 5.783, 9.712], [4.621, 7.228, 5.414], [2.67, 3.32, 9.694], [8.967, 0.831, 7.093], [3.395, 1.067, 13.78], [0.68, 7.063, 15.345], [3.531, 4.456, 10.492], [7.81, 8.662, 6.711], [7.625, 8.585, 8.344], [5.395, 8.386, 10.384], [1.43, 5.892, 14.522], [6.53, 9.152, 9.468], [8.011, 5.58, 8.137], [2.859, 3.557, 5.676], [8.404, 7.239, 6.182], [4.93, 8.424, 11.972], [5.014, 1.647, 7.152], [8.646, 6.235, 13.078], [9.698, 2.166, 10.957], [6.356, 9.006, 6.079], [0.539, 3.223, 7.874], [4.599, 8.04, 7.877], [5.868, 2.588, 11.06], [9.184, 4.623, 10.307], [4.437, 6.97, 12.298], [5.016, 5.669, 5.828], [3.93, 6.607, 8.304], [3.802, 9.539, 12.576], [1.242, 7.369, 9.18], [2.757, 4.915, 11.843], [9.648, 1.973, 6.145], [4.716, 5.544, 7.406], [1.33, 0.962, 10.146], [10.43, 6.488, 8.861], [6.643, 5.344, 5.744], [5.637, 10.237, 8.667], [2.336, 6.854, 8.061], [2.965, 3.714, 7.288], [6.07, 1.26, 8.299], [7.303, 3.133, 11.586], [3.234, 10.045, 14.248], [10.417, 3.417, 6.355], [4.815, 8.59, 6.348], [7.72, 5.972, 14.448], [9.85, 0.458, 8.388], [8.454, 7.061, 10.547], [7.838, 0.602, 12.928], [0.446, 0.801, 12.934], [1.662, 7.112, 10.692], [3.967, 4.629, 5.081], [7.546, 1.38, 7.652], [0.984, 8.976, 8.953], [7.554, 9.697, 12.149], [3.644, 0.997, 6.563], [3.87, 9.921, 6.133], [9.304, 4.615, 6.124], [4.866, 3.885, 11.328], [1.226, 3.705, 5.372], [8.969, 6.012, 9.434], [8.861, 3.454, 11.35], [8.76, 9.914, 6.306], [3.258, 1.998, 5.316], [0.335, 10.302, 9.427], [6.263, 8.934, 12.741], [5.962, 2.35, 9.472], [9.494, 3.869, 12.818], [10.033, 10.094, 10.824], [2.073, 2.758, 8.24], [9.047, 9.748, 15.422], [2.908, 9.254, 20.868], [8.112, 4.143, 17.209], [8.187, 7.966, 19.006], [1.156, 8.14, 21.153], [1.143, 5.217, 18.728], [1.181, 7.806, 19.019], [6.366, 8.301, 17.151], [-0.045, 10.302, 17.624], [8.105, 5.441, 18.749], [3.026, 2.709, 17.008], [8.2, 4.456, 15.016], [3.066, 1.417, 18.503], [2.881, 6.482, 18.564], [4.652, 2.702, 19.048], [9.907, 0.227, 22.256], [8.155, 4.325, 22.682], [4.654, 4.324, 22.689], [1.065, 4.431, 15.13], [8.158, 1.519, 22.631], [1.158, 9.579, 22.68], [4.609, 4.17, 15.133], [6.218, 5.941, 13.963], [4.696, 5.402, 18.646], [9.906, 9.254, 20.866], [8.155, 9.576, 22.682], [4.656, 6.767, 22.632], [2.908, 5.474, 22.258], [9.903, 1.477, 20.671], [2.908, 0.224, 22.258], [1.153, 6.768, 22.625], [6.356, 5.339, 16.894], [1.152, 1.52, 22.628], [9.809, 1.417, 18.484], [9.985, 6.499, 18.66], [9.169, 1.981, 14.716], [6.406, 0.225, 22.258], [2.909, 4.005, 20.867], [8.155, 2.889, 21.156], [8.134, 2.738, 19.004], [6.402, 4.005, 20.868], [2.908, 1.478, 20.676], [4.657, 9.575, 22.685], [1.203, 3.949, 17.09], [6.401, 6.728, 20.676], [2.603, 10.212, 17.57], [6.404, 9.256, 20.866], [1.191, 2.328, 18.906], [9.906, 6.727, 20.672], [8.155, 8.14, 21.156], [6.405, 5.474, 22.26], [1.222, 8.931, 16.688], [4.594, 7.909, 19.009], [8.264, 9.042, 17.17], [9.935, 7.872, 17.168], [4.433, 9.111, 17.205], [1.159, 4.326, 22.682], [2.908, 6.728, 20.674], [4.66, 1.518, 22.634], [6.334, 2.848, 17.02], [8.158, 6.766, 22.626], [4.427, 5.313, 13.373], [6.37, 6.65, 18.504], [9.907, 4.003, 20.867], [4.656, 8.137, 21.157], [1.158, 2.889, 21.154], [9.907, 5.474, 22.255], [1.788, 9.614, 14.859], [6.396, 1.593, 18.563], [4.932, 0.29, 18.204], [4.655, 2.887, 21.158], [6.405, 1.48, 20.674], [9.775, 6.747, 16.014], [4.375, 9.531, 15.272], [5.274, 1.308, 11.764], [8.815, 8.824, 12.659], [9.873, 5.364, 12.864], [9.006, 3.402, 14.239], [2.94, 5.152, 16.984], [8.283, 7.01, 15.542], [4.186, 0.692, 12.553], [0.76, 5.963, 12.981], [9.373, 0.344, 13.984], [4.659, 4.148, 16.954], [1.792, 6.134, 11.798], [2.98, 6.189, 14.328], [7.921, 0.323, 18.046], [8.694, 7.412, 12.018], [2.903, 7.769, 16.992], [9.866, 2.851, 17.11], [9.86, 5.369, 16.92]]}, "run_times": ["melt and quench of 2 cells with the learned potential PET-MAD, 64 runs (163 atoms): 3,108 to 7,064 s each on 4 vCPUs (AMD EPYC).", "r²SCAN relaxation, 128 runs (163 atoms): 104 to 1,560 s each on 16 vCPUs (AMD EPYC, Intel Xeon).", "HSE06 single point, 4 runs (163 atoms): 369 to 661 s each on 16 vCPUs (AMD EPYC, Intel Xeon)."]}